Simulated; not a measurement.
{"formula": "V3Ir", "space_group": "Pm-3n", "property": "sound speeds, the Debye temperature, and rough estimates of the thermal conductivity", "method": {"name": "Christoffel's equation for sound, starting from the crystal as relaxed in revPBE", "program": "dft", "run_in": "revPBE", "by_quantity": ["Debye temperature, longitudinal speed of sound, transverse speed of sound: revPBE, from the elastic constants"], "in_general": "The elastic constants, from strained cells in the ground state's own method, give the speeds and the Debye temperature. Cahill's model gives the conductivity of a glass, and Slack's formula a rough one for the crystal, with no scattering calculated and the anharmonicity guessed from Poisson's ratio. In our test on 51 measured crystals, with r²SCAN's elastic constants, Slack's was typically off by a factor of 2.6, either way. The ground state's own program gives the stresses. Our own scripts fit the elastic constants to them, and apply the published formulas."}, "structure": {"cell": {"a": 4.803}, "sites": [["V", "6c", 0.25, 0, 0.5], ["Ir", "2a", 0, 0, 0]], "relaxed_in": "revPBE", "starting_structure": "a measured one from the Crystallography Open Database"}, "values": {"longitudinal_sound_speed_of_a_polycrystal_in_km/s": 6.15, "shear_sound_speed_of_a_polycrystal_in_km/s": 3.42, "Debye_mean_of_the_sound_speeds_in_km/s": 3.8, "highest_sound_speed_in_any_direction_in_km/s": 6.49, "lowest_sound_speed_in_any_direction_in_km/s": 3.15, "acoustic_impedance_of_a_polycrystal_in_MRayl": 63.6, "Debye_temperature_from_the_elastic_constants_in_K": 471, "least_lattice_thermal_conductivity_at_300_K_by_Cahill's_model_in_W/(m_K)": 1.07, "lattice_thermal_conductivity_at_300_K_by_Slack's_formula_in_W/(m_K)": null}, "notes_on_the_results": {"notes": ["Sound, from the elastic constants by the DFT code's revPBE: in a polycrystal 6.15 km/s lengthwise and 3.42 in shear, from a bulk modulus of 230 GPa, a shear modulus of 121 GPa and a density of 10.34 g/cm³. Its acoustic impedance is 63.6 MRayl.", "The three waves' speeds in km/s are 6.49, 3.15 and 3.15 along a. Over all directions they range from 3.15 to 6.49.", "Debye temperature: 471 K, from a mean speed of 3.80 km/s, which is over the single crystal's directions and weights the slowest waves most.", "Cahill's model gives 1.07 W/(m K) at 300 K for the conductivity that its lattice would have as a glass, which is roughly the least that it could have.", "In revPBE it is a metal, whose electrons carry and scatter heat, so Slack's estimate is left out."]}, "run_times": {"this_calculation": ["revPBE relaxation in a fixed cell for the elastic constants, 2 runs (8 atoms, 14×14×14 k-mesh): 25 s (3 steps) and 34 s (4 steps) on 16 vCPUs (AMD EPYC)."]}}